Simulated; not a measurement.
{"formula": "C2H10Li2N2O8S2", "space_group": "C2/c", "property": "electric field gradients and quadrupole couplings", "method": {"name": "r²SCAN+rVV10", "program": "dft", "known_error": "In our tests on 74 crystals, 83 quadrupole couplings of various elements lay typically 10% from the measured ones, and within 25% four times in five, though small ones can be far off."}, "notes": ["The gradients are for atoms at rest. Vzz is the tensor's principal value of largest size. A coupling is the size of eQVzz/h, for the isotope's tabulated quadrupole moment Q (Stone, IAEA, INDC(NDS)-0833, 2021). A site's number counts its element's sites in the structure's order.", "Our tests had no ²H, and no ¹⁴N in a molecule. Where water or a CH₃, NH₃ or NH₄ group turns, a measured coupling is an average, and can be far smaller.", "The remaining notes are on the crystal's structure and ground state.", "The gap in r²SCAN+rVV10 is typically 20 to 30% too narrow, by our tests."], "structure": {"cell": {"a": 18.25, "b": 4.819, "c": 10.123, "beta": 99.85}, "sites": [["Li", "8f", 0.2469, 0.0544, 0.1494], ["C", "8f", 0.0127, 0.4904, 0.0753], ["O", "8f", 0.0883, 0.0312, 0.7872], ["O", "8f", 0.1592, 0.0262, 0.0133], ["O", "8f", 0.1639, 0.3658, 0.3674], ["O", "8f", 0.2234, 0.0637, 0.8225], ["N", "8f", 0.0948, 0.4855, 0.6068], ["H", "8f", -0.0024, 0.2912, 0.1148], ["H", "8f", 0.0111, 0.3424, 0.8726], ["H", "8f", 0.113, 0.2926, 0.5827], ["H", "8f", 0.1134, 0.4844, 0.2083], ["H", "8f", 0.1198, 0.3655, 0.0561], ["S", "8f", 0.1574, 0.0576, 0.3705]], "relaxed_in": "r²SCAN+rVV10", "starting_structure": "a measured one from the Crystallography Open Database"}, "values": {"sites": {"Li": {"Vzz_1e21_V_per_m2": -0.038, "asymmetry": 0.23, "isotope": "7Li", "quadrupole_coupling_size_MHz": 0.037, "highest_NQR_line_MHz": 0.019}, "C": {"Vzz_1e21_V_per_m2": 3.7, "asymmetry": 0.4}, "O1": {"Vzz_1e21_V_per_m2": 12.8, "asymmetry": 0.03, "isotope": "17O", "quadrupole_coupling_size_MHz": 7.89, "highest_NQR_line_MHz": 2.37}, "O2": {"Vzz_1e21_V_per_m2": 13.4, "asymmetry": 0.06, "isotope": "17O", "quadrupole_coupling_size_MHz": 8.31, "highest_NQR_line_MHz": 2.49}, "O3": {"Vzz_1e21_V_per_m2": 13.4, "asymmetry": 0.04, "isotope": "17O", "quadrupole_coupling_size_MHz": 8.26, "highest_NQR_line_MHz": 2.48}, "O4": {"Vzz_1e21_V_per_m2": 13.6, "asymmetry": 0.1, "isotope": "17O", "quadrupole_coupling_size_MHz": 8.44, "highest_NQR_line_MHz": 2.53}, "N": {"Vzz_1e21_V_per_m2": 2.45, "asymmetry": 0.24, "Vzz_axis": "towards a neighbouring C", "isotope": "14N", "quadrupole_coupling_size_MHz": 1.21, "highest_NQR_line_MHz": 0.98}, "H1": {"Vzz_1e21_V_per_m2": 2.56, "asymmetry": 0.06, "isotope": "2H", "quadrupole_coupling_size_MHz": 0.177, "highest_NQR_line_MHz": 0.135}, "H2": {"Vzz_1e21_V_per_m2": 2.52, "asymmetry": 0.05, "isotope": "2H", "quadrupole_coupling_size_MHz": 0.174, "highest_NQR_line_MHz": 0.133}, "H3": {"Vzz_1e21_V_per_m2": 2.8, "asymmetry": 0.06, "isotope": "2H", "quadrupole_coupling_size_MHz": 0.194, "highest_NQR_line_MHz": 0.148}, "H4": {"Vzz_1e21_V_per_m2": 2.59, "asymmetry": 0.05, "isotope": "2H", "quadrupole_coupling_size_MHz": 0.179, "highest_NQR_line_MHz": 0.137}, "H5": {"Vzz_1e21_V_per_m2": 2.69, "asymmetry": 0.06, "isotope": "2H", "quadrupole_coupling_size_MHz": 0.186, "highest_NQR_line_MHz": 0.142}, "S": {"Vzz_1e21_V_per_m2": -2.19, "asymmetry": 0.17, "isotope": "33S", "quadrupole_coupling_size_MHz": 3.68, "highest_NQR_line_MHz": 1.85}}}, "ground_state": {"method": "r²SCAN+rVV10", "program": "dft", "energy_above_hull_meV_per_atom": 52, "magnetic_order": "none"}, "notes_on_the_results": {"notes": ["By Löwdin's projections, N's p orbital along the axis of Vzz holds 1.26 electrons, and the two across it 1.41 each on average. These counts move charge from anions to cations, so they compare only between sites with like neighbours, and to about 0.03 electron. In our tests an imbalance of under 0.2 electron followed the gradient poorly."]}, "run_times": {"this_property": ["r²SCAN+rVV10 single point with electric field gradients (52 atoms, 96 k-points): 15 s on 16 vCPUs (AMD EPYC).", "r²SCAN+rVV10 single point (52 atoms, 96 k-points): 22 s on 16 vCPUs (AMD EPYC).", "Together these used 9.9 vCPU-minutes."]}}